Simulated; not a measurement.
{"formula": "Ba2PtGaAl2", "space_group": "P4mm", "property": "plasma frequency and Fermi velocity", "method": {"name": "r²SCAN", "program": "The DFT code and BoltzTraP2 26.3.1", "known_error": "In our tests on 28 metals, its plasma frequencies missed the measured ones by 13% in the median and were mostly too high, most of all in the magnets Fe and FeSn, at 1.7 and 2.6 times the measured."}, "notes": ["BoltzTraP2 interpolated the bands from 126 irreducible k-points. The sums over the Fermi surface are at 300 K, without spin–orbit coupling. The plasma frequency is Drude's, unscreened. All electrons are taken to have one mean free path λ, which isn't calculated. Correlations that make electrons heavier are left out."], "values": {"plasma_frequency_eV": 3.66, "rms_fermi_velocity_1e5_m_per_s": 5.98, "resistivity_times_mean_free_path_1e-16_ohm_m2": 22.6, "lowest_plasma_frequency_eV": 1.47, "highest_plasma_frequency_eV": 4.36, "resistivity_times_mean_free_path_along_best_axis_1e-16_ohm_m2": 16.1, "resistivity_times_mean_free_path_along_worst_axis_1e-16_ohm_m2": 118}, "structure": {"cell": {"a": 4.409, "c": 8.541}, "sites": [["Ba", "1a", 0, 0, 0], ["Ba", "1b", 0.5, 0.5, 0.3629], ["Pt", "1a", 0, 0, 0.5348], ["Ga", "1b", 0.5, 0.5, 0.8625], ["Al", "2c", 0.5, 0, 0.6778]], "relaxed_in": "r²SCAN", "starting_structure": "a calculated one from the Open Quantum Materials Database"}, "ground_state": {"method": "r²SCAN", "program": "dft", "energy_above_hull_meV_per_atom": 65, "magnetic_order": "none"}, "notes_on_the_results": {"notes": ["The plasma frequency is 4.36 eV in the ab plane and 1.47 along c, with a root mean square of 3.66. On their own k-mesh, these sums have 0.40 states per eV and atom at the Fermi level.", "The resistivity times λ is 16.1 × 10⁻¹⁶ Ω m² in the ab plane and 118 along c, with a harmonic mean of 22.6."]}, "run_times": {"this_property": ["r²SCAN single point with band energies, 2 runs (6 atoms, 294 k-points): 16 s (bands at 56 k-points) and 19 s (bands at 126 k-points) on 4 vCPUs (AMD EPYC).", "r²SCAN single point with band energies (6 atoms, 294 k-points, bands at 320 k-points): 11 s on 16 vCPUs (AMD EPYC).", "BoltzTraP2, band interpolation and Boltzmann transport, 2 runs (6 atoms, 4 bands): 3 s (56 irreducible k-points) and 3 s (126 irreducible k-points) on 4 vCPUs.", "Together these used 5.7 vCPU-minutes."]}}